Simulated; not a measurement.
{"formula": "LiLaPH", "space_group": "P4/nmm", "property": "electric field gradients and quadrupole couplings", "method": {"name": "r²SCAN", "program": "dft", "known_error": "In our tests on 74 crystals, 83 quadrupole couplings of various elements lay typically 10% from the measured ones, and within 25% four times in five, though small ones can be far off."}, "notes": ["The gradients are for atoms at rest. Vzz is the tensor's principal value of largest size. A coupling is the size of eQVzz/h, for the isotope's tabulated quadrupole moment Q (Stone, IAEA, INDC(NDS)-0833, 2021).", "Our tests had no ²H."], "values": {"sites": {"Li": {"Vzz_1e21_V_per_m2": -0.032, "asymmetry": 0.0, "isotope": "7Li", "quadrupole_coupling_size_MHz": 0.031, "highest_NQR_line_MHz": 0.015}, "La": {"Vzz_1e21_V_per_m2": 11.7, "asymmetry": 0.0, "Vzz_axis": "along c", "isotope": "139La", "quadrupole_coupling_size_MHz": 58.0, "highest_NQR_line_MHz": 12.4}, "P": {"Vzz_1e21_V_per_m2": 2.33, "asymmetry": 0.0}, "H": {"Vzz_1e21_V_per_m2": 0.0}}}, "structure": {"origin_choice": 2, "cell": {"a": 4.02, "c": 8.36}, "sites": [["Li", "2a", 0.75, 0.25, 0], ["La", "2c", 0.25, 0.25, 0.3281], ["P", "2c", 0.25, 0.25, 0.8111], ["H", "2b", 0.75, 0.25, 0.5]], "relaxed_in": "r²SCAN", "starting_structure": "a calculated one from the Alexandria database"}, "ground_state": {"method": "r²SCAN", "program": "dft", "energy_above_hull_meV_per_atom": 5, "magnetic_order": "none"}, "notes_on_the_results": {"notes": ["At H, Vzz is under 0.005 in size, and is counted as zero.", "The remaining notes are on the crystal's structure and ground state.", "At its size, the gap in r²SCAN is typically 20 to 40% too narrow, by our tests, and can be under half the real one."]}, "run_times": {"this_property": ["r²SCAN single point with electric field gradients (8 atoms, 294 k-points): 12 s on 4 vCPUs (Intel Xeon)."]}}